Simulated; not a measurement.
{"formula": "NiTeSe", "space_group": "Pmn2_1", "property": "electric field gradients and quadrupole couplings", "method": {"name": "r²SCAN", "program": "our DFT code", "known_error": "In our tests on 74 crystals, none a known magnet or with a U, 83 quadrupole couplings lay typically 10% from the measured ones, but small ones can be far off, and in four salts with nearly degenerate d orbitals Fe's Mössbauer splittings were mostly 1.6 to 3 times too large."}, "notes": ["The gradients are for atoms at rest. Vzz is the tensor's principal value of largest size. A coupling is the size of eQVzz/h, for the isotope's tabulated quadrupole moment Q (Stone, IAEA, INDC(NDS)-0833, 2021).", "Spin–orbit coupling is left out, which can move the gradients at and beside Te. In our tests it moved some heavy elements' by next to nothing, and Bi's in Bi₂Se₃ by over half.", "The gradient at Ni is less sure than the known error says. In our repeats of gradients over 0.3 × 10²¹ V/m² that passed our other checks, our DFT code's and VASP's sizes differed by over a quarter at 17 of 48 sites of Ni and 12 of 44 of Ir, against 4% of all others.", "The gradients are those of the magnetic state, whose order, uneven filling of the orbitals or slight distortion can give a site a gradient or an asymmetry that the structure's symmetry forbids. Where it makes a site's atoms differ, the largest is given. An NQR line leaves out the hyperfine field of that order, which would split it.", "The remaining notes are on the crystal's structure and ground state.", "A non-collinear magnetic order, of which none was calculated, may be lower."], "caution": "Some of these results are doubtful; see the notes after them.", "structure": {"cell": {"a": 3.876, "b": 5.199, "c": 6.267}, "sites": [["Ni", "2a", 0, 0.2345, 0], ["Te", "2a", 0, 0.4526, 0.3785], ["Se", "2a", 0, 0.0467, 0.6249]], "relaxed_in": "r²SCAN", "starting_structure": "a calculated one from the Alexandria database"}, "values": {"sites": {"Ni": {"Vzz_1e21_V_per_m2": 1.69, "asymmetry": 0.69, "Vzz_axis": "along its bonds to Se and Te", "isotope": "61Ni", "quadrupole_coupling_size_MHz": 6.6, "highest_NQR_line_MHz": 3.55}, "Te": {"Vzz_1e21_V_per_m2": 56.0, "asymmetry": 0.23}, "Se": {"Vzz_1e21_V_per_m2": 31.8, "asymmetry": 0.21}}}, "ground_state": {"method": "r²SCAN", "program": "our DFT code", "energy_above_hull_meV_per_atom": 47, "magnetic_order": "antiferromagnetic"}, "notes_on_the_results": {"notes": ["By Löwdin's projections, Ni's d orbitals hold 8.72 electrons, and dxy + dx²−y² − (dxz + dyz)/2 − dz² is +0.04, with z along the axis of Vzz. These counts move charge from anions to cations, so they compare only between sites with like neighbours, and to about 0.03 electron. A positive imbalance makes Vzz more positive, but uneven p orbitals, which aren't counted, often outweigh it.", "At Te and Se, a coarser mesh of k-points may change the gradient by up to a quarter, or by 0.04 × 10²¹ V/m² where it is small.", "The remaining notes are on the crystal's structure and ground state.", "Another structure of this formula, one from the Materials Project in space group P3m1, lies 39 meV per atom below the crystal.", "Only some starts reach its moments, and DFT often gives such a metal moments that the real one lacks, so this one's may not be real.", "In its magnetic order, a distortion strains the crystal by up to 0.5% and shifts atoms by up to 0.05 Å, which is averaged out in the structure that is given.", "The ground state's bands, in r²SCAN, touch or overlap only slightly, and that functional can close a real gap.", "Spin–orbit coupling takes the ground state's density of states at the Fermi level from 0.07 to 0.11 per eV per atom."]}, "run_times": {"this_property": ["Our DFT code, r²SCAN single point with electric field gradients, 2 runs (12 atoms, spin-polarised): 2.6 min (350 k-points) and 3.5 min (756 k-points) on 16 vCPUs (Intel Xeon).", "Our DFT code, r²SCAN single point (12 atoms, 384 k-points, spin-polarised): 3.6 min on 16 vCPUs (Intel Xeon).", "Together these used 2.6 vCPU-hours."]}}